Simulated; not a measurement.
{"formula": "LaAcN2", "space_group": "R-3m", "property": "spin–orbit splittings at the band edges", "method": {"name": "r²SCAN with spin–orbit coupling", "program": "dft", "known_error": "In our tests on 11 semiconductors with no atom heavier than tellurium, r²SCAN's split-off energies were typically 5% under the measured ones (in Carrier and Wei, arXiv:cond-mat/0403409), while its gaps are usually too narrow, and its spin splittings have had only one test against measurement (Sakano et al., arXiv:1205.3005)."}, "notes": ["The bands, and so the gap, were made self-consistent with spin–orbit coupling, with no atom moved.", "The remaining notes are on the crystal's structure and ground state.", "With spin–orbit coupling a gap in r²SCAN is usually too narrow, so it needn't be nearer the real one than the gap without."], "caution": "The crystal's structure or ground state is in some doubt; see the notes after the results.", "structure": {"cell": {"a": 3.831, "c": 18.791}, "sites": [["La", "3a", 0, 0, 0], ["Ac", "3b", 0, 0, 0.5], ["N", "6c", 0, 0, 0.2529]], "relaxed_in": "r²SCAN", "starting_structure": "a calculated one from the Alexandria database"}, "values": {"r²SCAN_gap_without_the_coupling_eV": 0.11, "r²SCAN_gap_with_the_coupling_eV": 0.0}, "ground_state": {"method": "r²SCAN", "program": "dft", "energy_above_hull_meV_per_atom": 22, "magnetic_order": "none"}, "notes_on_the_results": {"notes": ["With the coupling any gap is under 0.05 eV in this functional, so there are no band edges to tell of.", "HSE06 with the coupling keeps a gap, of 0.48 eV.", "The remaining notes are on the crystal's structure and ground state.", "In r²SCAN, a gap as narrow as this crystal's is often half the real one, or less.", "Spin–orbit coupling takes the ground state's density of states at the Fermi level from 0.00 to 0.02 per eV per atom."]}, "run_times": {"this_property": ["r²SCAN+SOC single point with band energies (4 atoms, 196 k-points, with a search for the band edges over many further k-points): 24 s on 16 vCPUs (Intel Xeon)."]}}